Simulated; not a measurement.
{"conductor": "Al3Lu (L12)", "fault": "antiphase boundary on (0 0 1), with the vector 1/2[1 -1 0]", "series": ["Planar faults in Al3Lu (L12)"], "method_of_the_energies": "Plane-wave PAW DFT in our DFT code, at 0 K, without vibrations or spin–orbit coupling. The periodic cell has 36 atoms, and two faults about 19 Å apart, which an inversion makes alike. r²SCAN relaxed its atoms (to 0.015 eV/Å, on a coarser mesh, and without the program's test for saddles) and its third vector. The energies are single points on a mesh of 692 k-points in the whole zone, in 2 layers along the normal, with a Gaussian smearing of 0.15 eV extrapolated to none, and with the search for lower electronic states on. Those in PBEsol and RPBE are on r²SCAN's structures, scaled evenly to each method's own bulk volume. The plane waves fade out smoothly around 450 eV in r²SCAN, 450 eV in PBEsol and 450 eV in RPBE. The fault's energy is the excess over the perfect crystal, on the same k-points in the plane, so that much of their error cancels.", "method_of_the_resistance": "Landauer transmission at zero bias between two semi-infinite perfect crystals, from plane-wave PAW DFT in our DFT code, in r²SCAN, PBEsol and LAK (the meta-GGA of Lebeda, Aschebrock and Kümmel), all on one structure. The junction's potential comes from a slab of 50 atoms, with about 15 Å or more of each crystal, k-points that span 38 Å or more, a Gaussian smearing of 0.1 eV and no search for lower electronic states. The program then solved that slab again with Fermi–Dirac occupations at 300 K, on k-points that it chose for an error of 2% in the resistance (400 inequivalent ones in r²SCAN, where the table of runs counts the first run's). Each crystal's potential comes from a bulk run of its own. The plane waves fade out smoothly around 300 eV in r²SCAN, 300 eV in PBEsol and 570 eV in LAK. The conductance per area, G, is averaged over the electrons' energies at 300 K, with the atoms at rest, and is summed over 1,635 inequivalent k-points in r²SCAN, which the program refined. With G₁ and G₂ the perfect crystals' ballistic conductances, the specific resistance is 1/G − (1/G₁ + 1/G₂)/2, a formula that takes the arriving electrons' directions to be randomised. 1 fΩ m² is 10⁻¹⁵ Ω m². The junction is one fault of the periodic cell, cut midway to the next on each side, and not relaxed again.", "structure_found_by": "The crystal above a plane was moved by the vector. r²SCAN relaxed that from a shaken start, in its smallest repeat. So it's the sharp fault, with no search for a wider or rebuilt one.", "tests": "For four faults in Cu, Ru and NiAl, a cell about 1.5 times as long, on finer meshes, changed the energy by under 1% and the resistance by under 3%. On 15 ordered grain boundaries in 11 conductors, 25 Å of each crystal in the slab changed the resistance by at most 0.5%. As a second code, SIESTA with TBtrans repeated 21 of our smaller general boundaries and faults in PBEsol, on the same structures and by the same formula. Of those, 9 had guests, and all were drawn at random. Our DFT code's whole resistance differed from SIESTA's by a median 0.9%, and by at most 19%.", "lab_check": "We found no usable measurement of the resistance of a boundary or fault in such a compound. On elemental metals' clean boundaries this method missed its lab check, as in earlier studies, since real polycrystals resisted up to several times as much. These energies haven't been compared with measurements.", "geometry": {"r²SCAN_lattice_constants_A": [4.16, 4.16, 4.16], "further_slide_as_it_relaxed_A": 0.0}, "energy_J_m2": {"r²SCAN": 0.432, "PBEsol": 0.397, "RPBE": 0.319}, "resistance": {"r²SCAN": {"specific_resistance_fOhm_m2": 1.88, "conductance_per_fOhm_m2": 0.2764, "perfect_crystal's_ballistic_conductance_per_fOhm_m2": 0.576, "percent_of_channels_reflected": 52.0, "program's_estimate_of_the_k_sum's_error_in_the_conductance_percent": 1.4}, "PBEsol": {"specific_resistance_fOhm_m2": 1.95, "conductance_per_fOhm_m2": 0.2778, "perfect_crystal's_ballistic_conductance_per_fOhm_m2": 0.604, "percent_of_channels_reflected": 54.0, "program's_estimate_of_the_k_sum's_error_in_the_conductance_percent": 1.4}, "LAK": {"specific_resistance_fOhm_m2": 1.83, "conductance_per_fOhm_m2": 0.2796, "perfect_crystal's_ballistic_conductance_per_fOhm_m2": 0.573, "percent_of_channels_reflected": 51.2, "program's_estimate_of_the_k_sum's_error_in_the_conductance_percent": 1.4}}, "its_range_across_methods_as_percent_of_their_mean": 6.0, "resistivity_that_one_such_fault_across_a_line_every_10_nm_would_add_uOhm_cm": {"r²SCAN": 18.8, "PBEsol": 19.5, "LAK": 18.3}, "copper_by_the_same_methods": {"of": "the mean of six asymmetric high-angle grain boundaries", "specific_resistance_fOhm_m2": {"r²SCAN": 0.185, "PBEsol": 0.184, "LAK": 0.19}, "this_one's_over_that": {"r²SCAN": 10, "PBEsol": 11, "LAK": 9.6}}, "the_fault": {"about": "In r²SCAN, against the perfect crystal with as many atoms. An atom is disturbed if its dozen or so nearest neighbours lie, as a root mean square, over 0.29 Å from their places on either side, where one of the wrong element counts as missing.", "repeat's_area_A2": 17.3, "excess_volume_A3_per_A2": 0.38, "disturbed_atoms_per_nm2": 11.6, "thickness_of_their_layer_A": 0.0, "change_in_pairs_within_3.55_A_per_nm2": {"Al–Al": 0.0, "Al–Lu": 0.0, "Lu–Lu": 0.0}, "shortest_distances_A": {"Al–Al": {"here": 2.93, "in_the_bulk": 2.94}, "Al–Lu": {"here": 2.93, "in_the_bulk": 2.94}, "Lu–Lu": {"here": 4.15, "in_the_bulk": 4.16}}, "roomiest_hole's_distance_to_its_atoms_A": {"here": 2.09, "in_the_bulk": 2.08}}, "structure": {"repeat_in_the_plane_A": [[4.1599, 0.0, 0.0], [0.0, 4.1599, 0.0]], "lower_crystal": {"fills_the_heights_below_A": -1.04, "vectors_A": [[-4.1599, 0.0, 0.0], [0.0, -4.1599, 0.0], [0.0, 0.0, 4.1599]], "atoms_A": [["Lu", 0.0, 0.0, 0.0], ["Al", 0.0, -2.08, 2.08], ["Al", -2.08, -2.08, 0.0], ["Al", -2.08, 0.0, 2.08]]}, "atoms_between_A": [["Lu", 0.0, 0.0, 0.0], ["Al", 2.08, 2.08, 0.0], ["Al", 0.0, 2.08, 2.089], ["Al", 2.081, 0.0, 2.088], ["Lu", 0.001, 0.0, 4.171], ["Al", 2.081, 2.08, 4.195], ["Al", 0.002, 2.081, 6.264], ["Al", 2.082, 0.001, 6.264], ["Lu", 0.002, 0.001, 8.323], ["Al", 2.082, 2.081, 8.488], ["Al", 0.002, 2.08, 10.591], ["Al", 2.082, 0.001, 10.591], ["Al", 0.002, 0.0, 12.692], ["Lu", 2.082, 2.08, 12.859], ["Al", 2.083, 0.0, 14.918], ["Al", 0.002, 2.08, 14.918], ["Al", 0.003, 0.0, 16.985], ["Lu", 2.083, 2.08, 17.009], ["Al", 2.083, 0.001, 19.097], ["Al", 0.003, 2.081, 19.097]], "upper_crystal": {"fills_the_heights_above_A": 20.137, "vectors_A": [[-4.1599, 0.0, 0.0], [0.0, -4.1599, 0.0], [0.0, 0.0, 4.1599]], "atoms_A": [["Lu", 2.083, 2.081, 17.017], ["Al", 2.083, 0.001, 19.097], ["Al", 0.003, 0.001, 17.017], ["Al", 0.003, 2.081, 19.097]]}}, "run_times": ["r²SCAN relaxation of the bulk, in our DFT code (4 atoms): 10 s on one H100.", "r²SCAN relaxation of the faulted cell, in our DFT code (36 atoms): 88 s on 16 vCPUs (Intel Xeon).", "r²SCAN single points of the grains' perfect crystals, in our DFT code, 2 runs (4 atoms): 11 to 80 s each on 16 vCPUs (AMD EPYC, Intel Xeon 6975P-C).", "r²SCAN single point of the bicrystal, in our DFT code (36 atoms): 463 s on 32 vCPUs (Intel Xeon).", "PBEsol relaxation of the bulk, in our DFT code (4 atoms): 11 s on 16 vCPUs (Intel Xeon).", "PBEsol single point of the bicrystal, in our DFT code (36 atoms): 131 s on 32 vCPUs (AMD EPYC).", "PBEsol single points of the grains' perfect crystals, in our DFT code (4 atoms): 74 s on 16 vCPUs (Intel Xeon 6975P-C).", "RPBE relaxation of the bulk, in our DFT code (4 atoms): 8 s on 16 vCPUs (AMD EPYC).", "RPBE single point of the bicrystal, in our DFT code (36 atoms): 149 s on 32 vCPUs (AMD EPYC).", "RPBE single points of the grains' perfect crystals, in our DFT code (4 atoms): 134 s on 16 vCPUs (Intel Xeon 6975P-C).", "r²SCAN transmission in our DFT code (50 atoms): 635 s on 32 vCPUs (Intel Xeon).", "PBEsol transmission in our DFT code (50 atoms): 1,386 s on 32 vCPUs (Intel Xeon).", "LAK transmission in our DFT code (50 atoms): 5,892 s on 32 vCPUs (Intel Xeon)."]}